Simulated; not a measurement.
{"title": "H₂(g) + Cl* → H* + HCl(g), at a surface Si atom on otherwise H-covered 3C-SiC(001)-2×1", "sort": "exchange with a surface group", "process": "epitaxy on 3C-SiC from the vapour, or its doping, pretreatment or contamination", "equation": "H₂(g) + Cl* → H* + HCl(g)", "surface": "H-covered 3C-SiC(001)-2×1: rows of dimers, eight to a cell, on the face that ends in Si. Each dangling bond bears H, except at the reacting site. The site is the two atoms of one dimer (Si and Si), of which the first bears Cl and the second H. The step takes place at the first of those two atoms. In the equation, * marks a group on the surface.", "molecules": ["hydrogen"], "method": {"slab": "The slab has 7 atomic layers, and was built at the bulk's r²SCAN+rVV10 lattice constants. Its lowest two layers are held, as is the underside's ending of H on dimers. The top's reconstruction and cover were chosen, and weren't tested against others. For this record DFT relaxed all but the 48 held atoms of the slab's 144 (Si₆₄C₄₈H₃₁Cl), in a periodic cell of 12.31 by 12.31 Å at 90° (1.52 nm²) that is 25 Å high.", "dft": "Plane-wave PAW DFT in our DFT code, with a cutoff of 510 eV (around which the plane waves fade out), a 2×2 mesh of k-points shifted from Γ by 0.5 and 0.5 of a step, Gaussian smearing of 0.02 eV and a dipole correction. Each gas is one molecule in a box, at the same cutoff. Structures were converged on r²SCAN+rVV10's own forces, to 0.03 eV/Å unless a doubt says otherwise, by our optimiser, in which a learned potential only chooses the next point. Each energy is then a single point with a search for lower electronic states, magnetic ones included. The values in HSE06-D3(BJ), rev-vdW-DF2, RPBE and ωB97M-V are such single points on r²SCAN+rVV10's structures, and not those methods' own minima or saddles. RPBE has no dispersion term, so can put a state that dispersion binds, as it does a large adsorbed molecule, far too high.", "search": "Paths were searched with the potential PET-MAD (PET-MAD-S 1.6, learned from r²SCAN without spin), with D3(BJ) added. From 1 choice of reacting atoms it relaxed 112 poses with the bonds half made, tried to climb from 16 of them to saddles, and drove the bonds from 10 other starts, and found 26 paths, repeats included. One of the lowest paths was then tried in DFT. Each saddle has a negative curvature in DFT, and was followed down on both sides. A lower path, or another reaction altogether, may exist. Any barrier between the gas and the path's start wasn't searched for in DFT.", "zero_point_terms": "They are harmonic, from the vibrations of 10 atoms at and around the reacting bonds, with all the others held. Each is for r²SCAN+rVV10's own states, and needn't suit a method whose value is between others.", "warnings": "The optimiser's points go through the program's interface for dynamics, which can warn of a trajectory's energy whenever the search jumps to an unrelated structure. A real change of electronic state at a given structure shows against its single point, and is then listed as a doubt."}, "known_errors": ["This sort of step hasn't been checked against measurements. Where 17 of our saddles' energies from the gas were set against experiments, mostly for small molecules on silicon and metals, r²SCAN+rVV10 was off by 0.38 eV on average (70% of their mean size), and too low in 16. On the same structures the error was 0.30 eV (55%) in rev-vdW-DF2, 0.28 eV (51%) in RPBE.", "In 94 random steps of this kind, a second search with two to four times the tries found a path more than 0.1 eV lower, or one with no barrier, in 6, where barriers averaged 1.0 eV. Six slower ones hadn't ended, and neither search can find a mechanism that wasn't among its routes.", "On our structures, mostly of non-metals, VASP's single points repeated 133 of r²SCAN+rVV10's barriers to 0.008 eV on average (1% of their mean size), and 159 reaction energies to 0.012 eV (1%). A finer k-mesh moved such values by under 0.01 eV on average (under 1%), and by 0.17 eV at most.", "Energies are electronic ones, extrapolated to no smearing, with no zero-point, thermal or entropy terms and no spin–orbit coupling. They hold for this slab and coverage, and the slab's size wasn't varied for this case."], "reacting_bonds": {"site_and_mechanism": "the two bonds swap partners", "bonds_to_form": ["H145–Si11", "H146–Cl144"], "bonds_to_break": ["H145–H146", "Si11–Cl144"]}, "outcome": "One saddle was found on the path.", "values": [{"quantity": "barrier", "definition": "The energy of the saddle less that of the path's start.", "eV": {"r²SCAN+rVV10": 2.1, "HSE06-D3(BJ)": 2.09, "rev-vdW-DF2": 2.04, "RPBE": 2.17, "ωB97M-V": 2.24}, "agreement": "The slab's 4 methods with dispersion span 0.20 eV, or 10% of r²SCAN+rVV10's value.", "zero_point_term_to_add_eV": {"r²SCAN+rVV10": 0.07}}, {"quantity": "saddle's energy from the gas", "definition": "The energy of the saddle less that of the reactants apart. It's negative where the saddle lies below the gas's level.", "eV": {"r²SCAN+rVV10": 2.07, "HSE06-D3(BJ)": 2.04, "rev-vdW-DF2": 2.0, "RPBE": 2.18, "ωB97M-V": 2.2}, "agreement": "The slab's 4 methods with dispersion agree on the sign, and span 0.20 eV, or 10% of r²SCAN+rVV10's value. RPBE, without dispersion, has the same sign as r²SCAN+rVV10.", "zero_point_term_to_add_eV": {"r²SCAN+rVV10": 0.11}}, {"quantity": "reverse barrier", "definition": "The energy of the saddle less that of the path's end.", "eV": {"r²SCAN+rVV10": 1.39, "HSE06-D3(BJ)": 1.41, "rev-vdW-DF2": 1.35, "RPBE": 1.59, "ωB97M-V": 1.56}, "agreement": "The slab's 4 methods with dispersion span 0.21 eV, or 15% of r²SCAN+rVV10's value.", "zero_point_term_to_add_eV": {"r²SCAN+rVV10": -0.01}}, {"quantity": "adsorption energy", "definition": "The energy of the path's start less that of the reactants apart. It's negative where the gas binds, before it reacts. Only places near the reacting sites were searched.", "eV": {"r²SCAN+rVV10": -0.03, "HSE06-D3(BJ)": -0.06, "rev-vdW-DF2": -0.04, "RPBE": 0.01, "ωB97M-V": -0.05}, "agreement": "The slab's 4 methods with dispersion agree on the sign, and span 0.03 eV.", "zero_point_term_to_add_eV": {"r²SCAN+rVV10": 0.04}}, {"quantity": "reaction energy", "definition": "The energy of the products apart less that of the reactants apart. It's negative where the step releases energy. The surface after was relaxed from this path's end, and may not be in its lowest form.", "eV": {"r²SCAN+rVV10": 0.83, "HSE06-D3(BJ)": 0.83, "rev-vdW-DF2": 0.8, "RPBE": 0.52, "ωB97M-V": 0.81}, "agreement": "The slab's 4 methods with dispersion agree on the sign, and span 0.03 eV, or 4% of r²SCAN+rVV10's value. RPBE, without dispersion, has the same sign as r²SCAN+rVV10.", "zero_point_term_to_add_eV": {"r²SCAN+rVV10": 0.09}}, {"quantity": "reaction energy before anything leaves", "definition": "The energy of the path's end less that of the reactants apart.", "eV": {"r²SCAN+rVV10": 0.67, "HSE06-D3(BJ)": 0.63, "rev-vdW-DF2": 0.65, "RPBE": 0.59, "ωB97M-V": 0.64}, "agreement": "The slab's 4 methods with dispersion agree on the sign, and span 0.04 eV, or 6% of r²SCAN+rVV10's value. RPBE, without dispersion, has the same sign as r²SCAN+rVV10.", "zero_point_term_to_add_eV": {"r²SCAN+rVV10": 0.12}}, {"quantity": "desorption energy of what leaves", "definition": "The energy of the products apart less that of the path's end. It includes the surface's relaxation afterwards, and no barrier to it was searched for.", "eV": {"r²SCAN+rVV10": 0.16, "HSE06-D3(BJ)": 0.2, "rev-vdW-DF2": 0.15, "RPBE": -0.07, "ωB97M-V": 0.17}, "agreement": "The slab's 4 methods with dispersion agree on the sign, and span 0.05 eV, or 31% of r²SCAN+rVV10's value. RPBE, without dispersion, has the opposite sign to r²SCAN+rVV10.", "zero_point_term_to_add_eV": {"r²SCAN+rVV10": -0.03}}], "rate_constants": {"about": "log₁₀ of rates in s⁻¹ over one saddle at one site, by harmonic transition-state theory. Each takes its method's energies, and r²SCAN+rVV10's quantum vibrations of the atoms that the zero-point terms cover, with those under 50 cm⁻¹ raised to that. The spread is that of the methods with dispersion. It isn't the whole error, since tunnelling, other paths, anharmonic motion and the other atoms' entropy are left out. None is given where a barrier is too low for the theory, or from a molecule that the method binds by under 3kT. They haven't been checked against measurements, and aren't rates of growth or etching.", "tables": [{"of": "From the gas over the saddle. It's for a free site and an ideal gas at 1 Torr, and holds while adsorbed molecules mostly desorb again. None is given where they would mostly fill the site.", "rates": [{"celsius": 1100, "log10_per_second": {"r²SCAN+rVV10": -3.6, "HSE06-D3(BJ)": -3.5, "rev-vdW-DF2": -3.4, "RPBE": -4.0, "ωB97M-V": -4.1}, "spread_in_decades": 0.7}, {"celsius": 1350, "log10_per_second": {"r²SCAN+rVV10": -2.4, "HSE06-D3(BJ)": -2.3, "rev-vdW-DF2": -2.1, "RPBE": -2.7, "ωB97M-V": -2.8}, "spread_in_decades": 0.7}, {"celsius": 1600, "log10_per_second": {"r²SCAN+rVV10": -1.4, "HSE06-D3(BJ)": -1.3, "rev-vdW-DF2": -1.2, "RPBE": -1.7, "ωB97M-V": -1.8}, "spread_in_decades": 0.6}]}]}, "states": {"about": "All of these are r²SCAN+rVV10's, unless a key names another method. An atom's number is its place in the cell, and a bonded neighbour is any atom within about 1.3 times the sum of the covalent radii, which at a saddle can be a mere contact. Energies count from the surface before the step, with any arriving gas far away. An imaginary wavenumber is from DFT's curvature along a direction that the optimiser's model gave, so its size is a lower limit. Stiff vibrations are the harmonic ones above 1300 cm⁻¹, of the atoms around the reacting bonds alone. Bader's charges are left out where their basins were doubtful, and on a slab with covalent bonds between like atoms, where their signs can mislead. Löwdin's are on another scale, and are too positive by the electrons that their orbitals miss, as their mean shows. A slab's gap and edges are those of the whole thin slab at its k-points, surface states and underside included, so they aren't the material's own. Those points omit Γ, so they can overstate even the slab's gap, and serve only to compare states. Where a molecule has no bound empty level, its LUMO is a state of its box. The dipole is the whole cell's, and is positive where its positive end is on top.", "in_order": [{"state": "the surface before the step", "is": "a minimum", "lengths_Å": {"Si11–Cl144": 2.08}, "stiff_vibrations_per_cm": [2207], "bonded_neighbours_Å": {"Si11": "C23 1.88, C27 1.88, Cl144 2.08, Si12 2.35", "Cl144": "Si11 2.08"}, "loewdin_charges_e": {"Si11": 0.83, "Cl144": -0.24, "mean of all atoms": 0.04}, "gap_eV": {"r²SCAN+rVV10": 2.5, "HSE06-D3(BJ)": 3.04}, "band_edges_from_the_vacuum_eV": {"r²SCAN+rVV10": {"highest_filled": -5.64, "lowest_empty": -3.14}, "HSE06-D3(BJ)": {"highest_filled": -5.97, "lowest_empty": -2.93}}, "dipole_e_Å": 0.02}, {"state": "the arriving gas", "is": "a molecule of H₂", "lengths_Å": {"H145–H146": 0.74}, "stiff_vibrations_per_cm": [4431], "bonded_neighbours_Å": {"H145": "H146 0.74", "H146": "H145 0.74"}, "loewdin_charges_e": {"H145": 0.04, "H146": 0.04, "mean of all atoms": 0.04}, "homo_lumo_gap_eV": {"r²SCAN+rVV10": 10.91, "HSE06-D3(BJ)": 11.48}}, {"state": "the path's start", "is": "a minimum", "energy_eV": -0.03, "lengths_Å": {"H145–Si11": 5.12, "H146–Cl144": 4.11, "H145–H146": 0.74, "Si11–Cl144": 2.08}, "stiff_vibrations_per_cm": [2206, 4406], "bonded_neighbours_Å": {"Si11": "C27 1.87, C23 1.88, Cl144 2.08, Si12 2.35", "Cl144": "Si11 2.08", "H145": "H146 0.74", "H146": "H145 0.74"}, "loewdin_charges_e": {"Si11": 0.83, "Cl144": -0.24, "H145": 0.03, "H146": 0.05, "mean of all atoms": 0.04}, "gap_eV": {"r²SCAN+rVV10": 2.5, "HSE06-D3(BJ)": 3.04}, "dipole_e_Å": 0.02}, {"state": "the saddle", "is": "a saddle", "energy_eV": 2.07, "lengths_Å": {"H145–Si11": 1.76, "H146–Cl144": 1.84, "H145–H146": 0.84, "Si11–Cl144": 2.63}, "angles_deg": {"H146–H145–Si11": 81, "Cl144–Si11–H145": 72, "H145–H146–Cl144": 163, "Si11–Cl144–H146": 44}, "imaginary_wavenumber_per_cm": 478, "stiff_vibrations_per_cm": [1342, 2247, 2918], "bonded_neighbours_Å": {"Si11": "H145 1.76, H146 1.83, C23 1.87, C27 1.89, Si12 2.34, Cl144 2.63", "Cl144": "Si11 2.63", "H145": "H146 0.84, Si11 1.76", "H146": "H145 0.84, Si11 1.83"}, "loewdin_charges_e": {"Si11": 0.85, "Cl144": -0.47, "H145": 0.02, "H146": 0.18, "mean of all atoms": 0.04}, "gap_eV": {"r²SCAN+rVV10": 2.46, "HSE06-D3(BJ)": 3.01}, "dipole_e_Å": -0.22}, {"state": "the path's end", "is": "a minimum", "energy_eV": 0.67, "lengths_Å": {"H145–Si11": 1.49, "H146–Cl144": 1.29, "H145–H146": 1.92, "Si11–Cl144": 3.99}, "stiff_vibrations_per_cm": [2139, 2214, 2850], "bonded_neighbours_Å": {"Si11": "H145 1.49, C27 1.88, C23 1.88, Si12 2.38", "Cl144": "H146 1.29", "H145": "Si11 1.49", "H146": "Cl144 1.29"}, "loewdin_charges_e": {"Si11": 0.65, "Cl144": -0.19, "H145": -0.11, "H146": 0.26, "mean of all atoms": 0.04}, "gap_eV": {"r²SCAN+rVV10": 2.49, "HSE06-D3(BJ)": 3.03}, "dipole_e_Å": -0.02}, {"state": "the surface after the step", "is": "a minimum", "lengths_Å": {"H145–Si11": 1.49}, "stiff_vibrations_per_cm": [2198, 2203], "bonded_neighbours_Å": {"Si11": "H145 1.49, C23 1.89, C27 1.89, Si12 2.38", "H145": "Si11 1.49"}, "loewdin_charges_e": {"Si11": 0.65, "H145": -0.08, "mean of all atoms": 0.04}, "gap_eV": {"r²SCAN+rVV10": 2.49, "HSE06-D3(BJ)": 3.03}, "band_edges_from_the_vacuum_eV": {"r²SCAN+rVV10": {"highest_filled": -5.5, "lowest_empty": -3.01}, "HSE06-D3(BJ)": {"highest_filled": -5.82, "lowest_empty": -2.79}}, "dipole_e_Å": 0.13}, {"state": "the leaving gas", "is": "a molecule of HCl", "lengths_Å": {"H146–Cl144": 1.28}, "stiff_vibrations_per_cm": [2971], "bonded_neighbours_Å": {"Cl144": "H146 1.28", "H146": "Cl144 1.28"}, "loewdin_charges_e": {"Cl144": -0.19, "H146": 0.28, "mean of all atoms": 0.05}, "homo_lumo_gap_eV": {"r²SCAN+rVV10": 7.77, "HSE06-D3(BJ)": 8.29}}]}, "structures": {"about": "Positions in Å of the reacting groups and the atoms that hold them, with the vacuum along +z. The slab is periodic in its plane, so two bonded atoms may be printed a cell apart. The minima and saddles are r²SCAN+rVV10's.", "the path's start": "Si11 6.56 6.16 13.78; Si12 8.91 6.16 13.77; C23 6.17 4.62 12.78; C27 6.17 7.70 12.78; Cl144 5.88 6.16 15.74; H145 3.09 7.50 17.29; H146 2.69 7.57 17.91", "the saddle": "Si11 6.59 6.16 13.77; Si12 8.93 6.19 13.78; C23 6.15 4.61 12.81; C27 6.18 7.69 12.75; Cl144 6.88 5.16 16.19; H145 5.25 6.73 14.77; H146 5.67 6.28 15.35", "the path's end": "Si11 6.51 6.16 13.77; Si12 8.89 6.16 13.79; C23 6.18 4.61 12.76; C27 6.17 7.70 12.76; Cl144 7.47 4.74 17.38; H145 5.78 6.16 15.08; H146 6.69 5.39 16.59"}, "run_times": ["relaxations with the learned potential PET-MAD and D3(BJ) (144 atoms): 33 s on 8 vCPUs (AMD EPYC).", "search for the step's paths with the learned potential PET-MAD and D3(BJ) (146 atoms): 1,267 s on 16 vCPUs (AMD EPYC).", "r²SCAN+rVV10 relaxation in our DFT code, with the learned potential PET-MAD choosing the steps, 3 runs (144 to 146 atoms): 59 to 85 s each on 16 vCPUs (AMD EPYC, Intel Xeon).", "r²SCAN+rVV10 single point in our DFT code, with a search for lower electronic states, 6 runs (144 to 146 atoms): 123 to 286 s each on 16 vCPUs (AMD EPYC, Intel Xeon, Intel Xeon 6975P-C).", "r²SCAN+rVV10 relaxation of a molecule in our DFT code, with the learned potential PET-MAD choosing the steps, 2 runs (2 atoms): 15 to 25 s each on 8 vCPUs (AMD EPYC).", "r²SCAN+rVV10 single point of a molecule in our DFT code, with a search for lower electronic states, 2 runs (2 atoms): 18 to 21 s each on 8 vCPUs (AMD EPYC, AMD EPYC 9755).", "r²SCAN+rVV10 search for saddles and their ends in our DFT code, with the learned potential PET-MAD choosing the steps (146 atoms): 615 s on 16 vCPUs (AMD EPYC).", "rev-vdW-DF2 single point of a molecule in our DFT code, with a search for lower electronic states, 2 runs (2 atoms): 9 to 18 s each on 8 vCPUs (AMD EPYC, AMD EPYC 9755).", "RPBE single point of a molecule in our DFT code, with a search for lower electronic states, 2 runs (2 atoms): 6 to 22 s each on 8 vCPUs (AMD EPYC, Intel Xeon).", "HSE06-D3(BJ) single point of a molecule in our DFT code, with a search for lower electronic states, 2 runs (2 atoms): 9 to 14 s each on 8 vCPUs (AMD EPYC, AMD EPYC 9755).", "ωB97M-V single point of a molecule in our DFT code, with a search for lower electronic states, 2 runs (2 atoms): 22 to 90 s each on 8 vCPUs (AMD EPYC, Intel Xeon).", "rev-vdW-DF2 single point in our DFT code, with a search for lower electronic states (144 atoms): 122 s on 16 vCPUs (Intel Xeon).", "RPBE single point in our DFT code, with a search for lower electronic states (144 atoms): 108 s on 16 vCPUs (AMD EPYC 9755).", "HSE06-D3(BJ) single point in our DFT code, with a search for lower electronic states (144 atoms): 20 s on one H100.", "ωB97M-V single point in our DFT code, with a search for lower electronic states (144 atoms): 80 s on one H100.", "rev-vdW-DF2 single points on 4 structures in our DFT code, with a search for lower electronic states (146 atoms): 752 s on 16 vCPUs (Intel Xeon).", "RPBE single points on 4 structures in our DFT code, with a search for lower electronic states (146 atoms): 304 s on 16 vCPUs (AMD EPYC).", "HSE06-D3(BJ) single points on 4 structures in our DFT code, with a search for lower electronic states (146 atoms): 86 s on one H100.", "ωB97M-V single points on 4 structures in our DFT code, with a search for lower electronic states (146 atoms): 283 s on one H100.", "r²SCAN+rVV10 force constants by finite differences in our DFT code, 5 runs (144 to 146 atoms): 652 to 1,220 s each on 16 vCPUs (AMD EPYC, AMD EPYC 9755, Intel Xeon).", "r²SCAN+rVV10 force constants by finite differences in our DFT code, 2 runs (2 atoms): 22 to 33 s each on 8 vCPUs (AMD EPYC, AMD EPYC 9755)."]}